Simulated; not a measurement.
{"formula": "TlCaScCl6", "space_group": "P-31c", "property": "refractive index and optical absorption", "method": {"name": "r²SCAN+rVV10 by independent particles, moved to HSE06's gap, without excitons, local fields, phonons or spin–orbit coupling", "program": "dft", "known_error": "In our tests on 54 crystals with direct gaps over 1.2 eV, it missed the refractive index measured below the gap by 3% on average, while Abbe numbers were about a quarter too high, and absorption near the edge was often only half the measured."}, "notes": ["If p, d or f levels of Tl form a band edge, spin–orbit coupling mixes them, which can brighten a weak or forbidden transition, though not one that parity forbids.", "The onsets rest on HSE06's gap, which is too narrow in such halides, and leave out excitons, which lower a real edge and so take back part of that error. In our tests on five, that gap lay from 1.5 eV under the measured edge of absorption to 0.3 above it.", "In our tests on five halides of Tl or Pb, HSE06's gap with the coupling was 0.4 to 1.0 eV narrower than the measured one.", "The remaining notes are on the crystal's structure and ground state.", "The gap of a halide in r²SCAN+rVV10 is typically 25 to 35% too narrow, by our tests."], "caution": "Some of these results are doubtful; see the notes after them.", "values": {"refractive_index_at_long_wavelengths": 1.78, "electronic_permittivity": 3.16, "refractive_index_at_589_nm": 1.82, "birefringence_at_long_wavelengths": 0.003, "birefringence_at_589_nm": 0.001, "abbe_number": 28, "onset_of_direct_absorption_at_1_per_μm_eV": 4.73, "onset_above_band_gap_eV": 0.28, "onset_of_direct_absorption_at_10_per_μm_eV": 4.9, "direct_absorption_at_589_nm_per_μm": 0, "efficiency_of_an_ideal_solar_cell_0.5_μm_thick_by_direct_absorption_percent": 0.0}, "structure": {"cell": {"a": 6.867, "c": 13.063}, "sites": [["Tl", "2b", 0, 0, 0], ["Ca", "2c", "1/3", "2/3", 0.25], ["Sc", "2d", "2/3", "1/3", 0.25], ["Cl", "12i", 0.0247, 0.3876, 0.6382]], "relaxed_in": "r²SCAN+rVV10", "starting_structure": "a calculated one from the Alexandria database"}, "ground_state": {"method": "r²SCAN+rVV10", "program": "dft", "energy_above_hull_meV_per_atom": 22, "magnetic_order": "none"}, "notes_on_the_results": {"notes": ["Every transition is moved up by 0.94 eV, which makes the least direct gap 4.59 eV, as in HSE06. The band gap in HSE06 is 4.45 eV, and without phonons nothing is absorbed between the two.", "The transition across r²SCAN+rVV10's least direct gap, at Γ, is weak: its Kane energy 2|p|²/m is 0.25 eV, as a mean over polarisations (0.38 across c and 0.00 along c). That is summed over the 2 transitions within about 0.03 eV of the lowest. The first transition at that point whose mean Kane energy is 1 eV or more lies 1.20 eV higher.", "The polarisations' onsets lie close together: their spread, from where one reaches 1 per μm to where all do, is 0.05 eV.", "Up to 12 eV, the mean ε₂, smoothed by 0.1 eV, has 6 peaks, of which the lowest in energy and the most prominent are 1.9 at 5.1 eV, 3.6 at 6.2 eV, 4.9 at 7.2 eV and 4.4 at 8.4 eV.", "Spin–orbit coupling, which is left out, narrows the least direct gap by 0.11 eV, and may move the onsets by as much."]}, "run_times": {"this_property": ["HSE06 single point with band energies (18 atoms, 12 k-points, bands at 4 k-points): 34 s on 16 vCPUs (Intel Xeon).", "r²SCAN+rVV10 single point with independent-particle optics (18 atoms, 48 k-points, 190 bands, k·p interpolation between the k-points): 2.7 min on 4 vCPUs (Intel Xeon).", "r²SCAN+rVV10 single point with independent-particle optics (18 atoms, 48 k-points, 1 k-point for the optics, 66 empty bands): 70 s on 4 vCPUs (Intel Xeon).", "Together these used 24 vCPU-minutes."]}}